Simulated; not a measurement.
{"formula": "Lu2Ti2O7", "space_group": "Fd-3m", "property": "orbital make-up of the electronic states", "method": {"name": "r²SCAN, with Löwdin's projections of the states", "program": "our DFT code", "known_error": "In our tests on 61 crystals, our DFT code and VASP agreed within 0.05 eV on a centre and 1 point on a share nine times in ten, but another choice of orbitals often changes a share by 10 to 60% of itself, and typically moves a centre by 0.1 eV, or by 0.3 for an early metal's d and 0.7 for a metal's p."}, "notes": ["Our DFT code projects the states on free atoms' orbitals, made orthogonal by Löwdin's method, and our own script averages over energy, so counts and shares are approximate.", "A shell's centre is the mean energy of the middle 80% of its filled states, over all its element's atoms, and its marks are the means around their 10% and 90% points. Its count includes its share of the bonds, so a formally empty shell has one too.", "What a shell has below the lowest energy that is counted, as in the 2s bands of N, O and F, is left out, so its count can be short.", "Energies are from the valence-band top, and states are counted down to −12 eV. A shell may have gaps between its marks, so its centre is a mean and needn't be a level. Weight in a distant band can pull a mark far out, and the centre too.", "The shares of the highest filled and the lowest empty state are means over any states that are degenerate with them. Those within 0.3 eV can differ, since a flatter band nearby can outweigh that state.", "The rest of the states lies in shells that aren't named, such as most elements' outer s, or in no orbital, as between the atoms. Most metals' empty p shells aren't projected on, so their neighbours' counts and shares take in part of that weight.", "The d shell of Lu is wide enough to take in part of the neighbours' states, so its weight in the filled states can be too high.", "r²SCAN puts Lu's filled 4f levels too high, so their centre is too shallow, and their share of the highest filled states can be too high.", "These states are calculated without spin–orbit coupling, which would split Lu 4f.", "The remaining notes are on the crystal's structure and ground state.", "A real form can lie above another if it is made at high pressure or temperature. DFT can also misrank two forms, as r²SCAN puts rutile above anatase, and hcp Co above bcc.", "In a wide-gap oxide of Ti, V, Nb, Ta, Mo or W, the gap in r²SCAN is typically 0 to 15% below the measured edge of absorption, by our tests."], "values": {"filled_shells": {"Lu 5d": {"electrons_per_atom": 1.1, "centre_eV": -3.2, "lower_mark_eV": -4.5, "upper_mark_eV": -1.2}, "Lu 4f": {"electrons_per_atom": 14.0, "centre_eV": -2.3, "lower_mark_eV": -2.7, "upper_mark_eV": -1.8}, "Ti 3d": {"electrons_per_atom": 1.9, "centre_eV": -3.4, "lower_mark_eV": -4.5, "upper_mark_eV": -1.4}, "O 2p": {"electrons_per_atom": 4.9, "centre_eV": -2.45, "lower_mark_eV": -4.3, "upper_mark_eV": -0.6}}, "shares_within_0.3_eV_of_the_valence_band_top_percent": {"O 2p": 92, "Lu 4f": 4, "Ti 3d": 1, "Lu 5d": 1, "the rest": 2}, "shares_within_0.3_eV_of_the_conduction_band_bottom_percent": {"Ti 3d": 84, "O 2p": 10, "Lu 5d": 1, "the rest": 5}, "shares_of_the_highest_filled_state_percent": {"O 2p": 94, "Lu 4f": 3, "Lu 5d": 1, "the rest": 1}, "shares_of_the_lowest_empty_state_percent": {"Ti 3d": 71, "O 2p": 13, "the rest": 15}}, "structure": {"origin_choice": 2, "cell": {"a": 9.999}, "sites": [["Lu", "16c", 0, 0, 0], ["Ti", "16d", 0.5, 0.5, 0.5], ["O", "8a", 0.125, 0.125, 0.125], ["O", "48f", 0.4179, 0.125, 0.125]], "relaxed_in": "r²SCAN", "starting_structure": "a calculated one from the Materials Project"}, "ground_state": {"method": "r²SCAN", "program": "our DFT code", "energy_above_hull_meV_per_atom": 19, "magnetic_order": "none"}, "notes_on_the_results": {"notes": ["The remaining notes are on the crystal's structure and ground state.", "The crystal lies 19 meV per atom above another structure of this formula, one built by analogy with a form of Tb₂Ti₂O₇, in space group P2_1."]}, "run_times": {"this_property": ["Our DFT code, r²SCAN single point with density of states (22 atoms, 5×5×5 k-mesh, 10×10×10 k-mesh for the density of states): 25 s on 16 vCPUs (AMD EPYC)."]}}